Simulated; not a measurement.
{"formula": "Sr6Si2O", "space_group": "P2_1/c", "property": "band gap under pressure", "method": {"name": "r²SCAN, from cells of slightly less and more volume with the shape and atoms relaxed, at 0 K", "program": "dft", "known_error": "In our tests of r²SCAN on nine mostly stiff crystals without moments, the gap's dE/d ln V was on average 1.0 eV from the measured one and its dE/dP 7 meV per GPa, though a soft crystal's error per GPa can be many times that."}, "caution": "The crystal's structure or ground state is in some doubt; see the notes after the results.", "structure": {"cell": {"a": 7.205, "b": 7.627, "c": 12.574, "beta": 124.84}, "sites": [["Sr", "4e", 0.1511, 0.0254, 0.2421], ["Sr", "4e", 0.2358, 0.7052, 0.0486], ["Sr", "4e", 0.3409, 0.1868, 0.0482], ["Si", "4e", 0.2692, 0.0672, 0.7503], ["O", "2a", 0, 0, 0]], "relaxed_in": "r²SCAN", "starting_structure": "a calculated one from the Alexandria database"}, "values": {"gap_slope_with_pressure_meV_per_GPa": 62.4, "gap_slope_with_log_volume_eV": -1.75, "least_direct_gap_slope_with_log_volume_eV": -1.34, "hydrostatic_bulk_modulus_GPa": 28.1}, "ground_state": {"method": "r²SCAN", "program": "dft", "energy_above_hull_meV_per_atom": 72, "band_gap_eV": 0.4, "magnetic_order": "none", "kind_of_order_is_decided_in_this_method": false}, "notes_on_the_results": {"notes": ["With 1% less and more volume (steps of 0.01 in ln V), and the shape and atoms relaxed, the pressure changes by +0.29 and −0.28 GPa, which is a bulk modulus of 28.1 GPa. Each 1% of volume changes a by 0.21%, b by 0.54% and c by 0.22%, and the angles too.", "The r²SCAN gap changes by +16 meV when squeezed and by −19 meV when stretched, so dE/d ln V is −1.75 eV and dE/dP is 62.4 meV per GPa.", "The least direct gap changes by +13 meV when squeezed and by −14 meV when stretched, so its dE/d ln V is −1.34 eV and its dE/dP is 47.6 meV per GPa.", "The remaining notes are on the crystal's structure and ground state.", "A rougher run with a net moment of 2 μB held in the primitive cell lay 6.3 meV per atom lower, so a state with moments probably lies lower.", "In r²SCAN, a gap as narrow as this crystal's is often half the real one, or less."]}, "run_times": {"this_property": ["r²SCAN relaxation in a fixed cell, 9 runs (18 atoms, 72 k-points): from 12 s to 45 s (both of those: 1 step) on 16 vCPUs, summing to 3.4 min.", "r²SCAN single point with band energies, 3 runs (18 atoms, 48 k-points, bands at 40 k-points): 11 to 17 s each on 16 vCPUs (AMD EPYC), summing to 42 s.", "Together these used 65 vCPU-minutes."]}}